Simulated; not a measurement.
{"formula": "LuCo2Ge2", "space_group": "I4/mmm", "property": "magnetic moments under pressure", "method": {"name": "r²SCAN, from cells of slightly less and more volume with the shape and atoms relaxed, at 0 K", "program": "dft", "known_error": "In our tests of r²SCAN on three strongly magnetic metals, the net moment's fall with pressure was within 12% of the measured one in two of them, but three times too small in YFe₂, and in 29 crystals whose d ln m/d ln V was 1 or more, another meta-GGA found no magnetic order in half, and typically differed by a factor of two in the rest."}, "caution": "The crystal's structure or ground state is in some doubt; see the notes after the results.", "structure": {"cell": {"a": 3.892, "c": 9.997}, "sites": [["Lu", "2a", 0, 0, 0], ["Co", "4d", 0, 0.5, 0.25], ["Ge", "4e", 0, 0, 0.3745]], "relaxed_in": "r²SCAN", "starting_structure": "a calculated one from the Materials Project"}, "values": {"log_moment_slope_with_log_volume": 11.6, "hydrostatic_bulk_modulus_GPa": 117}, "ground_state": {"method": "r²SCAN", "program": "dft", "energy_above_hull_meV_per_atom": 0, "magnetic_order": "antiferromagnetic"}, "notes_on_the_results": {"notes": ["With 2% less and more volume (steps of 0.02 in ln V), and the shape and atoms relaxed, in the same magnetic order, the pressure changes by +2.42 and −2.24 GPa, which is a bulk modulus of 117 GPa. Each 1% of volume changes a by 0.37% and c by 0.26%.", "The integral of the spin density's size, which is 0.33 μB per atom, changes by −26.70% when squeezed and by +19.63% when stretched, so d ln m/d ln V is 11.58.", "The remaining notes are on the crystal's structure and ground state.", "DFT often gives a metal weak moments that the real one lacks, so this one's may not be real."]}, "run_times": {"this_property": ["r²SCAN relaxation in a fixed cell, 6 runs (10 atoms, 588 k-points, spin-polarised): from 18 s to 28 s (both of those: 2 steps) on 16 vCPUs (AMD EPYC), summing to 2.4 min."]}}